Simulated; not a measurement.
{"formula": "SnNb2O6", "space_group": "R3", "property": "elastic stiffness", "method": {"name": "r²SCAN, from the stresses under small strains with the atoms relaxed, at 0 K", "program": "dft", "known_error": "In our tests of r²SCAN on semiconductors and insulators without moments, the bulk modulus was typically 6% from the measured one (167 crystals), and the shear modulus 4%, mostly too high (57)."}, "notes": ["The values leave out spin–orbit coupling.", "The remaining notes are on the crystal's structure and ground state.", "The gap in r²SCAN is typically 20 to 30% too narrow, by our tests."], "caution": "Some of these results are doubtful; see the notes after them.", "structure": {"cell": {"a": 10.56, "c": 11.664}, "sites": [["Sn", "3a", 0, 0, 0], ["Sn", "3a", 0, 0, 0.2713], ["Sn", "3a", 0, 0, 0.6055], ["Nb", "9b", 0.0043, 0.6559, 0.8281], ["Nb", "9b", 0.0184, 0.3386, 0.1247], ["O", "9b", 0.021, 0.5101, 0.4444], ["O", "9b", 0.0517, 0.3803, 0.9737], ["O", "9b", 0.0519, 0.676, 0.9789], ["O", "9b", 0.0891, 0.1781, 0.1266], ["O", "9b", 0.1793, 0.3599, 0.5034], ["O", "9b", 0.1987, 0.0998, 0.5029]], "relaxed_in": "r²SCAN", "starting_structure": "a guess, made by putting other elements into another crystal's structure, and relaxing or resizing it with learned potentials"}, "values": {"bulk_modulus_GPa": null, "shear_modulus_GPa": null, "young_modulus_GPa": null, "poisson_ratio": null, "elastically_stable": null, "elastic_constants_GPa": null, "density_g_per_cm3": 5.31}, "ground_state": {"method": "r²SCAN", "program": "dft", "energy_above_hull_meV_per_atom": 29, "magnetic_order": "none"}, "notes_on_the_results": {"notes": ["A strain of about 1% moves atoms by up to 0.89 Å, and that cell ends about 13 meV per atom below the relaxed crystal. So the crystal is unstable, or only a small barrier keeps it from a lower structure, and there are no reliable elastic constants. Atoms of the site Sn2, counting that element's sites in the structure's order, move furthest, one of them roughly along [12−1], under the strain ε₃ = +1%, ε₄ = +1.5% (x along a and y in the plane of a and b).", "A linear fit to the stresses all the same gives, in GPa, C₁₁ = 220, C₁₂ = 109, C₁₃ = 22.6, C₃₃ = 105, C₄₄ = 26.4, C₁₄ = 3.3, C₁₅ = −0.7 (atoms relaxed under strains of about 1%, x along a and y in the plane of a and b). Hill's mean of those gives a bulk modulus of 84.8 GPa and a shear modulus of 43.1 GPa. These numbers may be far off, and don't count as results.", "That fit includes the lower structure's stress, so its numbers aren't this crystal's.", "The remaining notes are on the crystal's structure and ground state.", "The crystal lies 29 meV per atom above another structure of this formula, a measured one (COD 9004194) in space group C2/c."]}, "run_times": {"this_property": ["r²SCAN relaxation in a fixed cell for the elastic constants, 4 runs (27 atoms, 54 k-points): from 79 s (9 steps) to 1.8 min (11 steps) on 16 vCPUs (AMD EPYC), summing to 6.8 min."]}}